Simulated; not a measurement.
{"formula": "La2TiS5", "space_group": "Pnma", "property": "effective masses", "method": {"name": "r²SCAN without spin–orbit coupling or phonons, as the bare bands' conductivity masses, averaged over each edge's carriers at 300 K", "program": "The DFT code and BoltzTraP2 26.3.1"}, "notes": ["A carrier's mass is the harmonic mean over directions.", "The distance to the next band is the least at one k-point, among the states within 0.1 eV of the edge."], "caution": "Some of these results are doubtful; see the notes after them.", "values": {"electron_mass_mₑ": 5.6, "electron_masses_by_direction_mₑ": {"along b": 3.2, "along c": 5.9, "along a": 18}, "electron_density_of_states_mass_mₑ": 6.7, "effective_density_of_conduction_states_at_300_K_per_cm3": 4.4e+20, "conduction_bottom_at": "Γ", "distance_to_the_next_conduction_band_eV": 0.0, "hole_mass_mₑ": 0.61, "hole_masses_by_direction_mₑ": {"along c": 0.41, "along b": 0.53, "along a": 1.6}, "hole_density_of_states_mass_mₑ": 0.66, "effective_density_of_valence_states_at_300_K_per_cm3": 1.4e+19, "valence_top_at": "Γ", "distance_to_the_next_valence_band_eV": 0.2}, "structure": {"cell": {"a": 11.31, "b": 8.161, "c": 7.338}, "sites": [["La", "8d", 0.1696, 0.0017, 0.0733], ["Ti", "4c", 0.0096, 0.25, 0.5744], ["S", "4c", 0.0077, 0.25, 0.933], ["S", "4c", 0.1907, 0.25, 0.3771], ["S", "4c", 0.2988, 0.25, 0.859], ["S", "8d", 0.0633, 0.5304, 0.6775]], "relaxed_in": "r²SCAN", "starting_structure": "a calculated one from the Alexandria database"}, "ground_state": {"method": "r²SCAN", "program": "dft", "energy_above_hull_meV_per_atom": 17, "magnetic_order": "none"}, "notes_on_the_results": {"notes": ["Two bands meet at the conduction bottom, to within 5 meV.", "The remaining notes are on the crystal's structure and ground state.", "At its size, the gap in r²SCAN is typically 20 to 40% too narrow, by our tests, and can be under half the real one."], "on_the_method": {"known_error": "We have no test on bands as narrow as its electrons', whose masses depend strongly on the functional, and whose real carriers often hop as small polarons, while in our tests the holes' masses of nine semiconductors were 13% off HSE06's."}}, "run_times": {"this_property": ["r²SCAN single point with band energies, 5 runs (32 atoms, 18 k-points): from 16 s (bands at 24 k-points) to 1.8 min (bands at 320 k-points) on 16 vCPUs (AMD EPYC), summing to 4.9 min.", "r²SCAN single point with band energies (32 atoms, 18 k-points, bands at 5 k-points): 34 s on 4 vCPUs (Intel Xeon).", "BoltzTraP2, band interpolation and Boltzmann transport (32 atoms, 11 bands, 352 irreducible k-points): 13 s on 4 vCPUs (AMD EPYC).", "Together these used 81 vCPU-minutes."]}}